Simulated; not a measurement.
{"formula": "NpBi", "space_group": "Fm-3m", "property": "orbital make-up of the electronic states", "method": {"name": "r²SCAN+rVV10, with Löwdin's projections of the states", "program": "our DFT code", "known_error": "In our tests on 61 crystals, our DFT code and VASP agreed within 0.05 eV on a centre and 1 point on a share nine times in ten, but another choice of orbitals often changes a share by 10 to 60% of itself, and typically moves a centre by 0.1 eV, or by 0.3 for an early metal's d and 0.7 for a metal's p."}, "notes": ["Our DFT code projects the states on free atoms' orbitals, made orthogonal by Löwdin's method, and our own script averages over energy, so counts and shares are approximate.", "A shell's centre is the mean energy of the middle 80% of its filled states, over all its element's atoms, and its marks are the means around their 10% and 90% points. Its count includes its share of the bonds, so a formally empty shell has one too.", "Energies are from the Fermi level, and states are counted down to −12 eV, or −17 for Np 6d, Bi 6s and Bi 6p. A shell may have gaps between its marks, so its centre is a mean and needn't be a level. Weight in a distant band can pull a mark far out, and the centre too.", "In reality the 5f states of Np are much changed by spin–orbit coupling and by correlation, which are left out, so their figures are only a rough guide.", "Densities of states are of both spins, and are converged to about 5%, except beside narrow peaks and in dips. Those at the Fermi level are averaged over about 0.1 eV, so beside a steep edge they take in its tail.", "The rest of the states lies in shells that aren't named, such as most elements' outer s, or in no orbital, as between the atoms. Most metals' empty p shells aren't projected on, so their neighbours' counts and shares take in part of that weight.", "The d shell of Np is wide enough to take in part of the neighbours' states, so its weight in the filled states and at the Fermi level can be too high.", "These states are calculated without spin–orbit coupling, which would split Bi 6p.", "The remaining notes are on the crystal's structure and ground state.", "A partly filled 5f shell has several states in r²SCAN, and a calculation can end in one that is up to 0.1 eV per atom above the lowest, with another gap and another ranking of the magnetic orders. In our tests, r²SCAN's volumes for metals with moments on uranium, plutonium or americium ran from 6% too small to 15% too large.", "The ground state's moments on neptunium are the spins alone, without the orbital moments that spin–orbit coupling brings. The real moments on neptunium, and their order, may be quite different, and in many such metals they vanish.", "DFT can miss strong correlation in the 5f bands of neptunium, so the real states at the Fermi level may be quite different.", "r²SCAN+rVV10 can give a metal moments that are too large, or that the real one lacks, and can choose the wrong order."], "caution": "The crystal's structure or ground state is in some doubt; see the notes after the results.", "structure": {"cell": {"a": 6.447}, "sites": [["Np", "4a", 0, 0, 0], ["Bi", "4b", 0.5, 0.5, 0.5]], "relaxed_in": "r²SCAN+rVV10", "starting_structure": "a calculated one from the Materials Project"}, "values": {"filled_shells": {"Np 6d": {"electrons_per_atom": 2.1, "centre_eV": null, "lower_mark_eV": null, "upper_mark_eV": -1.0}, "Np 5f": {"electrons_per_atom": 4.1, "centre_eV": -1.17, "lower_mark_eV": -1.9, "upper_mark_eV": -0.8}, "Bi 6s": {"electrons_per_atom": 1.5, "centre_eV": -10.73, "lower_mark_eV": -11.1, "upper_mark_eV": -10.2}, "Bi 6p": {"electrons_per_atom": 3.6, "centre_eV": -2.27, "lower_mark_eV": -3.6, "upper_mark_eV": -1.3}}, "states_at_the_fermi_level_per_eV_per_atom": 0.18, "mean_states_per_eV_per_atom_in_ranges_from_the_fermi_level": {"−1.5 to 0 eV": 1.34, "−0.3 to 0 eV": 0.12, "0 to 0.3 eV": 0.36, "0 to 1.5 eV": 1.45}, "shares_at_the_fermi_level_percent": {"Np 6d": 43, "Np 5f": 38, "Bi 6p": 16, "the rest": 2}, "states_at_the_fermi_level_per_eV_per_atom_of_its_element": {"Np 6d": 0.15, "Np 5f": 0.13, "Bi 6s": 0.001, "Bi 6p": 0.055}}, "ground_state": {"method": "r²SCAN+rVV10", "program": "our DFT code", "energy_above_hull_meV_per_atom": 0, "magnetic_order": "ferromagnetic", "kind_of_order_is_decided_in_this_method": false}, "notes_on_the_results": {"notes": ["Part of Np 6d lies far down, among the s bands, which pull its lower mark down to −8.9 eV, and can pull its centre too, which comes out at −2.62 eV, so neither is given as a value.", "Within 1.5 eV of the Fermi level the density of states, per eV and atom and averaged over about 0.1 eV, is highest (4.17) at +0.85 eV. It stays above half of that from +0.68 to +0.97 eV. Within 1.5 eV of the Fermi level it is lowest (0.11) at −0.15 eV.", "The remaining notes are on the crystal's structure and ground state.", "The magnetic order is undecided, since an order that lay near or below parallel spins in rougher runs has no final run on this structure.", "A distortion to a lower symmetry strains the crystal by up to 0.2%, which is averaged out in the structure that is given."]}, "run_times": {"this_property": ["Our DFT code, r²SCAN+rVV10 single point with density of states (8 atoms, 6×6×6 k-mesh, 12×12×12 k-mesh for the density of states, spin-polarised): 72 s on 16 vCPUs (AMD EPYC)."]}}